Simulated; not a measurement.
{"formula": "Y6AmO12", "space_group": "R-3", "property": "band gap", "method": {"name": "HSE06, without phonons or spin–orbit coupling", "program": "our DFT code", "known_error": "We have no test on such magnets, and in our tests on four magnetic dioxides of actinides HSE06 missed the measured gap by 0.3 eV on average."}, "notes": ["The least direct gap is taken within one spin.", "With americium this gap may depend on the code: in our one test, of its diiodide, VASP's was 0.4 eV narrower than our DFT code's.", "HSE06's band edges were sought on its k-mesh, at points where the ground state's bands lie at or near their edges, and where its own levels pointed to a narrower gap. So a place that symmetry doesn't fix is usually taken from those bands, and is only rough.", "Spin–orbit coupling, which is left out, splits a partly filled f shell, and may change this gap markedly.", "Coordinates of k are in the reciprocal axes of the conventional cell.", "The remaining notes are on the crystal's structure and ground state.", "Nearly all the compounds of Am from which the hull is built are copies of like elements' compounds, so a missing competing phase is likelier than usual.", "A partly filled 5f shell has several states in r²SCAN, and a calculation can end in one that is up to 0.1 eV per atom above the lowest, with another gap and another ranking of the magnetic orders. In our tests against measurement, r²SCAN bound trivalent americium too weakly, by about 0.8 eV for each Am atom, and tetravalent by 0.4. So it can make americium divalent where it really isn't.", "r²SCAN puts the filled 5f levels of americium too high and the empty ones too low, so the real gap may be much wider than r²SCAN's, as it was by 1.5 to 2 eV in our tests of three dioxides.", "r²SCAN can choose the wrong magnetic order, or give one to a crystal that really has none."], "caution": "The crystal's structure or ground state is in some doubt; see the notes after the results.", "structure": {"cell": {"a": 9.89, "c": 9.399}, "sites": [["Y", "18f", 0.0393, 0.2523, 0.642], ["Am", "3a", 0, 0, 0], ["O", "18f", 0.0312, 0.2219, 0.3992], ["O", "18f", 0.0398, 0.1968, 0.8875]], "relaxed_in": "r²SCAN", "starting_structure": "a guess, made by putting other elements into another crystal's structure, with its cell estimated from like compounds, by learned potentials and a fit to DFT's volumes"}, "values": {"band_gap_eV": 1.91, "gap_type": "indirect", "valence_top_at": "near k = (0, 0.33, 0.67)", "conduction_bottom_at": "zone-boundary point k = (0, 1, 0.5)", "least_direct_gap_eV": 2.0, "least_direct_gap_at": "zone-boundary point k = (0, 1, 0.5)", "band_gap_with_spin_orbit_eV": null}, "ground_state": {"method": "r²SCAN", "program": "our DFT code", "energy_above_hull_meV_per_atom": 0, "band_gap_eV": 0.52, "band_gap_with_spin_orbit_eV": 0.54, "magnetic_order": "ferromagnetic", "kind_of_order_is_decided_in_this_method": false}, "notes_on_the_results": {"notes": ["Both edges belong to the majority spin.", "HSE06 with spin–orbit coupling isn't set up here for magnets. The change that the coupling makes in r²SCAN would leave a gap of 1.92 eV, but what it does to this partly filled shell there needn't hold in HSE06.", "The remaining notes are on the crystal's structure and ground state.", "The ground state's moments on americium are the spins alone, without the orbital moments that spin–orbit coupling brings. The real moments on americium, and their order, may be quite different, or they may vanish.", "The magnetic order is undecided, since the lowest states are too close to rank with confidence.", "The gap depends on the order: in r²SCAN and on the same k-points, another state, with opposed spins and no net moment, has a gap that is 0.13 eV wider."]}, "run_times": {"this_property": ["Our DFT code, HSE06 single point with band energies (19 atoms, 54 k-points, bands at 3 k-points, spin-polarised): 3.1 min on 16 vCPUs (AMD EPYC).", "Our DFT code, PBEsol+U single point, 2 runs (19 atoms, 3×3×3 k-mesh, spin-polarised): 22 to 31 s each on 4 vCPUs (Intel Xeon).", "Our DFT code, PBEsol+U search for the lowest filling of the orbitals (19 atoms, 3×3×3 k-mesh, spin-polarised, light settings): 12 min on 4 vCPUs (Intel Xeon).", "Our DFT code, HSE06 single point (19 atoms, 54 k-points, spin-polarised): 5.0 min on 16 vCPUs (Intel Xeon).", "Together these used 3.1 vCPU-hours."]}}